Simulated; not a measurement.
{"formula": "SrTiSiO5", "space_group": "C2/c", "property": "large polarons", "method": {"name": "r²SCAN, by Fröhlich's model and Feynman's solution of it, from the band masses, the Born charges and the vibrations at Γ", "program": "dft", "known_error": "In our tests on six simple semiconductors and halides, the electrons' coupling lay within 20% of the value that follows from measurements in five (listed by Devreese, arXiv:cond-mat/0004497) and was half of it in CuCl (whose measured phonon we took from memory), and holes, edges of d or f bands and compounds of Pb, Bi or Po weren't tested."}, "notes": ["Masses are in electron masses, at the polar phonons' energy from each band edge, and α is the Fröhlich coupling. The model leaves out short-range forces, which can trap a carrier whatever its α.", "Here k is in the reciprocal vectors of the cell that is given.", "The remaining notes are on the crystal's structure and ground state.", "In a wide-gap oxide of Ti, V, Nb, Ta, Mo or W, the gap in r²SCAN is typically 0 to 15% below the measured edge of absorption, by our tests."], "structure": {"cell": {"a": 6.701, "b": 8.917, "c": 7.115, "beta": 113.64}, "sites": [["Sr", "4e", 0, 0.3314, 0.25], ["Ti", "4a", 0, 0, 0], ["Si", "4e", 0, 0.6858, 0.25], ["O", "4e", 0, 0.0611, 0.25], ["O", "8f", 0.0929, 0.2091, 0.6133], ["O", "8f", 0.1892, 0.4262, 0.9047]], "relaxed_in": "r²SCAN", "starting_structure": "a calculated one from the Alexandria database"}, "values": {"electron_frohlich_coupling": null, "electron_polaron_binding_meV": null, "electron_polaron_mass_m_e": null, "hole_frohlich_coupling": 5.05, "hole_polaron_binding_meV": 400, "hole_polaron_mass_m_e": null, "mean_longitudinal_polar_phonon_meV": 73}, "ground_state": {"method": "r²SCAN", "program": "dft", "energy_above_hull_meV_per_atom": 4, "magnetic_order": "none"}, "notes_on_the_results": {"notes": ["ε∞ is 4.13 and ε₀ is too large to be sure of, and 1/ε∞ − 1/ε₀, as a mean over directions, is 0.224. The longitudinal polar modes that screen most lie between 38 and 121 meV. One mean stands for them only roughly.", "Electrons, at Γ: the conductivity mass is 1.7, and α uses ⟨√m⟩² = 3.3. Summed over the polar modes, α is 5.77, and with a mean phonon of 72 meV the length √(ħ/2mω) is 4.0 Å. The polaron is bound by 460 meV, and its mass is 68. With the band's anisotropy, the coupling is taken to add to the polaron's mass as α = 8.33 would in a round band. By direction and band, the masses run from about 0.74 to 20 or more, so one mass stands for them only roughly. The polaron's binding and mass are unsure, since so strongly coupled a carrier may well trap itself and hop, which a large polaron's model doesn't describe. None of these numbers for the electrons counts as a value, since in r²SCAN another valley at the zone-boundary point k = (0.5, 0.5, 0), or a flat stretch of the band, lies within 0.05 eV of their edge, and the model leaves that out.", "Holes, at a point near k = (0.43, 0.04, −0.19): the conductivity mass is 2.3, and α uses ⟨√m⟩² = 2.6. Summed over the polar modes, α is 5.05, and with a mean phonon of 73 meV the length √(ħ/2mω) is 4.5 Å. The polaron is bound by 400 meV, and its mass is 13. With the band's anisotropy, the coupling is taken to add to the polaron's mass as α = 5.73 would in a round band. By direction and band, the masses run from about 1.3 to 5.0 or more, so one mass stands for them only roughly. The polaron's mass counts as no value, since at so strong a coupling it rises steeply with any error in α, and the carrier may trap itself. Another valley at a point near k = (0.29, 0.37, −0.07), 0.11 eV further from the gap, is left out."]}, "run_times": {"this_property": ["r²SCAN DFPT Γ-point phonons, permittivity and Born charges with their ground state (16 atoms, 48 k-points, further k-points of its own for the field's response): 31 s on 16 vCPUs (AMD EPYC).", "r²SCAN DFPT Γ-point phonons with their ground state (16 atoms, 192 k-points): 63 s on 16 vCPUs (AMD EPYC).", "r²SCAN single point with band energies, 2 runs (16 atoms, 48 k-points): 12 s (bands at 105 k-points) and 14 s (bands at 393 k-points) on 16 vCPUs (AMD EPYC).", "r²SCAN single point with band energies, 7 runs (16 atoms, 48 k-points): from 12 s (bands at 8 k-points) to 19 s (bands at 17 k-points) on 4 vCPUs (Intel Xeon), summing to 1.7 min.", "Together these used 39 vCPU-minutes."]}}